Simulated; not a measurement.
{"formula": "La6InSe5", "space_group": "C2/m", "property": "orbital make-up of the electronic states", "method": {"name": "r²SCAN+rVV10, with Löwdin's projections of the states", "program": "our DFT code", "known_error": "In our tests on 61 crystals, our DFT code and VASP agreed within 0.05 eV on a centre and 1 point on a share nine times in ten, but another choice of orbitals often changes a share by 10 to 60% of itself, and typically moves a centre by 0.1 eV, or by 0.3 for an early metal's d and 0.7 for a metal's p."}, "notes": ["Our DFT code projects the states on free atoms' orbitals, made orthogonal by Löwdin's method, and our own script averages over energy, so counts and shares are approximate.", "A shell's centre is the mean energy of the middle 80% of its filled states, over all its element's atoms, and its marks are the means around their 10% and 90% points. Its count includes its share of the bonds, so a formally empty shell has one too.", "Energies are from the Fermi level, and states are counted down to −12 eV, or −17 for La 5d, In 5s, In 5p and Se 4p. A shell may have gaps between its marks, so its centre is a mean and needn't be a level. Weight in a distant band can pull a mark far out, and the centre too.", "Densities of states are of both spins, and are converged to about 5%, except beside narrow peaks and in dips. Those at the Fermi level are averaged over about 0.1 eV, so beside a steep edge they take in its tail.", "The rest of the states lies in shells that aren't named, such as most elements' outer s, or in no orbital, as between the atoms. Most metals' empty p shells aren't projected on, so their neighbours' counts and shares take in part of that weight.", "The d shell of La is wide enough to take in part of the neighbours' states, so its weight in the filled states and at the Fermi level can be too high.", "The f shell of La is empty in the free atom, so its count is mixed in from other states, and its weight in the filled states and at the Fermi level depends much on the projection.", "These states are calculated without spin–orbit coupling, which would split In 5p and Se 4p."], "structure": {"cell": {"a": 7.56, "b": 13.099, "c": 7.553, "beta": 109.5}, "sites": [["La", "4i", 0.2548, 0, 0.748], ["La", "8j", 0.2463, 0.3308, 0.7467], ["In", "2a", 0, 0, 0], ["Se", "2d", 0, 0.5, 0.5], ["Se", "4g", 0, 0.3331, 0], ["Se", "4h", 0, 0.1643, 0.5]], "relaxed_in": "r²SCAN+rVV10", "starting_structure": "a calculated one from the Alexandria database"}, "values": {"filled_shells": {"La 5d": {"electrons_per_atom": 2.1, "centre_eV": null, "lower_mark_eV": null, "upper_mark_eV": -0.4}, "La 4f": {"electrons_per_atom": 0.2, "centre_eV": -2.18, "lower_mark_eV": -4.5, "upper_mark_eV": -0.1}, "In 5s": {"electrons_per_atom": 1.2, "centre_eV": -5.12, "lower_mark_eV": -5.7, "upper_mark_eV": -3.9}, "In 5p": {"electrons_per_atom": 2.2, "centre_eV": -0.89, "lower_mark_eV": -2.3, "upper_mark_eV": -0.4}, "Se 4p": {"electrons_per_atom": 4.5, "centre_eV": -4.26, "lower_mark_eV": -5.0, "upper_mark_eV": -3.7}}, "states_at_the_fermi_level_per_eV_per_atom": 0.47, "mean_states_per_eV_per_atom_in_ranges_from_the_fermi_level": {"−1.5 to 0 eV": 0.5, "−0.3 to 0 eV": 0.42, "0 to 0.3 eV": 0.54, "0 to 1.5 eV": 1.05}, "shares_at_the_fermi_level_percent": {"La 5d": 65, "La 4f": 15, "In 5p": 8, "Se 4p": 5, "the rest": 6}, "states_at_the_fermi_level_per_eV_per_atom_of_its_element": {"La 5d": 0.62, "La 4f": 0.14, "In 5s": 0.002, "In 5p": 0.48, "Se 4p": 0.061}}, "ground_state": {"method": "r²SCAN+rVV10", "program": "our DFT code", "energy_above_hull_meV_per_atom": 29, "magnetic_order": "none"}, "notes_on_the_results": {"notes": ["Part of La 5d lies far down, among the s bands, which pull its lower mark down to −8.3 eV, and can pull its centre too, which comes out at −2.90 eV, so neither is given as a value.", "Within 1.5 eV of the Fermi level the density of states, per eV and atom and averaged over about 0.1 eV, is highest (4.23) at the upper end of that range. Unaveraged, it is under 0.002, as in a gap or a very light band, from about −3.48 to −1.43 eV."]}, "run_times": {"this_property": ["Our DFT code, r²SCAN+rVV10 single point with density of states (12 atoms, 180 k-points, 1,089-point k-mesh for the density of states): 79 s on 16 vCPUs (AMD EPYC)."]}}